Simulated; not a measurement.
{"formula": "LiGe2N3", "space_group": "Cmc2_1", "property": "relaxed structure and formation energy", "method": {"name": "r²SCAN", "program": "dft", "known_error": "On compounds other than oxides and halides in our tests, it missed measured formation enthalpies by 0.06 eV per atom and volumes by 1.6% on average. Its competing phases and elements may have used one too. Put on one zero, their energies agreed within 0.13 meV per atom in nine of ten, but about one magnetic run in fifty ended in another state."}, "notes": ["A learned potential took the relaxation's first steps, and DFT finished it. No distortion of lower symmetry was looked for, except any that an order of spins or orbitals brings, so the crystal may be unstable against one.", "The hull is built from a list of measured and predicted phases of these elements, in the same method. Most of those were relaxed by a learned potential and then loosely by DFT, which in a few left the potential's cell as it was.", "A label such as N1 counts that element's sites, in the structure's order.", "The formation energy is relative to bcc Li, diamond Ge and N₂ molecules.", "Our list of phases has no other structure of this formula, so none was compared.", "The gap in r²SCAN is typically 20 to 30% too narrow, by our tests."], "structure": {"cell": {"a": 9.542, "b": 5.514, "c": 5.046}, "sites": [["Li", "4a", 0, 0.158, 0], ["Ge", "8b", 0.1635, 0.3332, 0.4952], ["N", "4a", 0, 0.2016, 0.5971], ["N", "8b", 0.1874, 0.3518, 0.1269]], "relaxed_in": "r²SCAN", "before_relaxation": {"source": "a calculated one from the Materials Project", "space_group": "Cmc2_1", "cell": {"a": 9.548, "b": 5.513, "c": 5.049}, "sites": [["Li", "4a", 0, 0.1586, 0], ["Ge", "8b", 0.1633, 0.333, 0.4957], ["N", "4a", 0, 0.2007, 0.5983], ["N", "8b", 0.1868, 0.3512, 0.1268]]}}, "values": {"formation_energy_eV_per_atom": -0.453, "energy_above_hull_meV_per_atom": 0, "cohesive_energy_eV_per_atom": 4.4, "band_gap_eV": 3.48, "gap_is_direct": true, "least_direct_gap_eV": 3.48, "density_g_per_cm3": 4.86, "volume_Å3_per_atom": 11.06, "magnetic_order": "none", "dimensions_of_bonding": 3, "is_polar": true, "nearest_neighbours_Å": {"Ge–N": 1.8, "Li–N": 2.04}, "neighbours": {"Li": "4 N (1 at 2.04, 1 at 2.05 and 2 at 2.18 Å) [LiN₄ tetrahedron, angles 104 to 114°]", "Ge": "4 N (1 at 1.80, 2 at 1.87 and 1 at 1.88 Å) [GeN₄ tetrahedron, angles 107 to 114°]", "N1": "2 Ge at 1.80 Å (121° apart) and 2 Li at 2.04 and 2.05 Å", "N2": "3 Ge (2 at 1.87 and 1 at 1.88 Å) and 1 Li at 2.18 Å"}, "shortest_distances_of_other_pairs_Å": {"Li–Li": 3.07, "Li–Ge": 3.1, "Ge–Ge": 3.12}, "lowest_mixture_of_other_formulas": [{"formula": "Ge3N4", "space_group": "P6_3/m", "share_of_atoms": 0.583, "formation_energy_eV_per_atom": -0.164, "structure_is_from": "the Materials Project"}, {"formula": "Li2GeN2", "space_group": "I-42d", "share_of_atoms": 0.417, "formation_energy_eV_per_atom": -0.57, "structure_is_from": "our own calculations"}], "energy_above_that_mixture_meV_per_atom": -120}, "measured": ["The measured optical gap is 3.9 eV, at room temperature, by diffuse reflectance, on a powder, taken here to be of the form with space group Cmc2_1 (Häusler, thesis, 2018).", "Measured: band gap 4.16 eV.", "Measured: band gap 3.9 eV (powder, diffuse reflectance)."], "notes_on_the_results": {"notes": ["Through its 4 N, Li shares corners with 2 Li (Li–N–Li 97°) and 10 Ge. Through its 4 N, Ge shares corners with 5 Li and 7 Ge (Ge–N–Ge 113 to 121°).", "The relaxed crystal is itself among the listed phases, one from the Materials Project, and the Materials Project or the COD lists a sample in its space group.", "No moments survive from a start with parallel spins.", "The band gap is direct, at Γ."]}, "run_times": {"relaxation_and_ground_state": ["r²SCAN single point, 2 runs (12 atoms): 11 s (72 k-points, spin-polarised) and 14 s (288 k-points) on 4 vCPUs (AMD EPYC).", "r²SCAN relaxation (12 atoms, 72 k-points, 5 steps): 13 s on 4 vCPUs (AMD EPYC).", "r²SCAN single point with band energies, 3 runs (12 atoms, 72 k-points): from 5 s (bands at 4 k-points) to 16 s (bands at 92 k-points) on 4 vCPUs (AMD EPYC), summing to 27 s.", "Together these used 4.3 vCPU-minutes."]}}